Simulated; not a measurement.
{"formula": "KNaTiO3", "space_group": "C2/c", "property": "orbital make-up of the electronic states", "method": {"name": "r²SCAN, with Löwdin's projections of the states", "program": "our DFT code", "known_error": "In our tests on 61 crystals, our DFT code and VASP agreed within 0.05 eV on a centre and 1 point on a share nine times in ten, but another choice of orbitals often changes a share by 10 to 60% of itself, and typically moves a centre by 0.1 eV, or by 0.3 for an early metal's d and 0.7 for a metal's p."}, "notes": ["Our DFT code projects the states on free atoms' orbitals, made orthogonal by Löwdin's method, and our own script averages over energy, so counts and shares are approximate.", "A shell's centre is the mean energy of the middle 80% of its filled states, over all its element's atoms, and its marks are the means around their 10% and 90% points. Its count includes its share of the bonds, so a formally empty shell has one too.", "What a shell has below the lowest energy that is counted, as in the 2s bands of N, O and F, is left out, so its count can be short.", "Energies are from the valence-band top, and states are counted down to −12 eV, or −17 for K 3p. A shell may have gaps between its marks, so its centre is a mean and needn't be a level. Weight in a distant band can pull a mark far out, and the centre too.", "The shares of the highest filled and the lowest empty state are means over any states that are degenerate with them. Those within 0.3 eV can differ, since a flatter band nearby can outweigh that state.", "The rest of the states lies in shells that aren't named, such as most elements' outer s, or in no orbital, as between the atoms. Most metals' empty p shells aren't projected on, so their neighbours' counts and shares take in part of that weight.", "The remaining notes are on the crystal's structure and ground state.", "In a wide-gap oxide of Ti, V, Nb, Ta, Mo or W, the gap in r²SCAN is typically 0 to 15% below the measured edge of absorption, by our tests."], "structure": {"cell": {"a": 5.763, "b": 10.953, "c": 5.457, "beta": 97.42}, "sites": [["K", "4e", 0, 0.237, 0.25], ["Na", "4e", 0, 0.9227, 0.25], ["Ti", "4e", 0, 0.5532, 0.25], ["O", "4e", 0, 0.7142, 0.25], ["O", "8f", 0.215, 0.4755, 0.4959]], "relaxed_in": "r²SCAN", "starting_structure": "a calculated one from the Materials Project"}, "values": {"filled_shells": {"K 3p": {"electrons_per_atom": 6.0, "centre_eV": -12.04, "lower_mark_eV": -12.1, "upper_mark_eV": -11.9}, "Ti 3d": {"electrons_per_atom": 2.1, "centre_eV": -2.36, "lower_mark_eV": -3.1, "upper_mark_eV": -1.3}, "O 2p": {"electrons_per_atom": 5.0, "centre_eV": -1.56, "lower_mark_eV": -2.9, "upper_mark_eV": -0.4}}, "shares_within_0.3_eV_of_the_valence_band_top_percent": {"O 2p": 97, "Ti 3d": 1, "the rest": 2}, "shares_within_0.3_eV_of_the_conduction_band_bottom_percent": {"Ti 3d": 81, "O 2p": 15, "the rest": 5}, "shares_of_the_highest_filled_state_percent": {"O 2p": 98, "the rest": 1}, "shares_of_the_lowest_empty_state_percent": {"Ti 3d": 81, "O 2p": 12, "the rest": 7}}, "ground_state": {"method": "r²SCAN", "program": "our DFT code", "energy_above_hull_meV_per_atom": 0, "magnetic_order": "none"}, "notes_on_the_results": {"notes": ["The highest energy at which K 3p holds most of the states is −11.80 eV, and the next band begins 8.30 eV above that."]}, "run_times": {"this_property": ["Our DFT code, r²SCAN single point with density of states (12 atoms, 5×5×5 k-mesh, 1,210-point k-mesh for the density of states): 20 s on 16 vCPUs (AMD EPYC)."]}}